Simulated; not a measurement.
{"property": "adsorption energy", "adsorbate": "H2", "adsorbate_name": "hydrogen", "adsorbate_formula": "H2", "surface": "bare Al(111)", "series": ["Adsorption of light diatomic gases on bare Al(111), changing the molecule", "Adsorption of H2 on the close-packed faces of bare metals, changing the metal"], "definition": "The energy of the slab with one adsorbate, less those of the relaxed clean slab and the free adsorbate, so that a negative one means binding. It has no zero-point, thermal or spin–orbit term.", "method": "Plane-wave PAW DFT, with a dipole correction and Gaussian smearing of 0.2 eV, extrapolated to none. r²SCAN+rVV10 relaxed the slabs at a cutoff of 570 eV with a shifted 2×2 mesh, and their energies are single points with a Γ-centred 3×3 mesh. rev-vdW-DF2 and vdW-DF2 each relaxed the lowest structure and its references again, with no search of its own (so a looser form may be lower in it) and with the slab scaled to its own lattice, at 510 eV (570 for vdW-DF2). The free adsorbate is in a box, at Γ with 0.01 eV of smearing. The DFT code's cutoffs are the middle of a smooth edge, and its single points have its search for lower electronic states. The slab's runs have no spin.", "slab": "The slab was cut from the bulk crystal, with 4 atomic layers. The lowest 2 are held at the bulk's places. Its cell has 64 Al, and one adsorbate on one side, which is 0.91 per nm².", "search": "The learned potential PET-MAD with D3 and another learned potential proposed poses from 208 starts and 24 further moves. DFT took a few steps in 8 trials, and went on to relax 4. The search was for the whole molecule, and didn't look for its reactions, whose products may lie much lower. Starts were put in contact, so a barrier may lie between the gas and a structure here.", "known_errors": "Against 16 measured energies of NH₃ and small organic molecules on Cu, Ag, Au and Pt, r²SCAN+rVV10 failed our check. It missed them by 0.22 eV on average (31% of their mean), always binding too strongly, and changes between like cases by 0.22 eV (42%). The other methods' errors in the energies were 11% in rev-vdW-DF2, 34% in vdW-DF2 and 55% in RPBE (4 cases). Against the RPA on its own structures, on Cu, Ru, Mo and TiN, r²SCAN+rVV10 bound molecules more strongly by 0.42 eV on average (44%, in 38 cases), and atoms and radicals by 0.45 eV (12%, in 17). rev-vdW-DF2 did so by 21% and 13%. In 70 random cases, two searches that were at least as thorough as this one differed by over 0.05 eV in five (by up to 1.2 eV, or about 50%), and in a sixth only one of them found a minimum with the molecule whole. So a lower structure is missed in a few per cent or more. In 25 cases, 1.3 to 2 times the area moved the energy by 0.02 eV on average (1%), and 0.19 at most. On ten metallic faces two more held layers moved CO's and O's energies by 0.06 eV on average (2%), and by 0.13 at most.", "adsorption_energy_eV": {"r²SCAN+rVV10": -0.03, "rev-vdW-DF2": -0.04, "vdW-DF2": -0.05}, "agreement": "The 3 functionals agree on the sign. They span 0.02 eV, where r²SCAN+rVV10's value is nearly zero.", "in_r²SCAN+rVV10": {"geometry": {"about": "A bond here is a distance within 0.4 Å of the sum of two covalent radii, or 0.3 Å with H.", "binding": "No atom of it is within bonding distance of the surface, and it has no ordinary hydrogen bond.", "pair_that_comes_nearest_to_a_bond_ang": {"adsorbate H to surface Al": 3.66}, "height_of_its_lowest_H_over_the_outermost_Al_ang": 3.3, "its_most_changed_bonds_free_and_adsorbed_ang": {"H–H": [[0.741, 0.744]]}, "largest_move_in_the_slab_but_for_H_ang": {"Al": 0.01}, "shortest_distance_to_its_periodic_images_ang": 11.28}, "parts_of_the_energy_eV": {"straining_the_slab": 0.0, "straining_the_adsorbate": 0.0, "joining_the_two_in_those_shapes": -0.03}, "rVV10's_term_within_the_whole_eV": -0.02, "bader_charges_e": {"warning": "Some basins in these runs were ill defined or lay off the nuclei, so these charges are less sure than usual.", "net_on_the_adsorbate's_atoms": -0.01}, "dipole_of_the_free_adsorbate_debye": 0.0, "work_function_clean_and_covered_eV": [4.17, 4.16], "vibrations": {"about": "Harmonic and unscaled. The slab is fixed. Modes against the surface are rough, and those under 100 cm⁻¹ aren't listed.", "free_per_cm": [4434], "adsorbed_per_cm": [4386, 136, 133, 105], "change_of_zero_point_energy_on_adsorption_eV": 0.02}, "structure": {"about": "In Å, from the slab's nearest atom, with z along the outward normal.", "cell_ang": [[11.281, 0.0, 0.0], [-5.641, 9.77, 0.0], [0.0, 0.0, 24.0]], "adsorbate": ["H 0.03 -1.55 4.05", "H 0.02 -1.55 3.31"], "nearest_atoms_of_the_slab": ["Al 0.00 0.00 0.00", "Al 1.41 -2.44 0.00", "Al -1.41 -2.44 0.00", "Al 2.82 0.00 0.01", "Al -2.82 0.00 0.01", "Al 0.00 -4.88 0.01", "Al 1.41 2.44 0.00", "Al -1.41 2.44 0.01", "Al 4.23 -2.44 0.01", "Al -4.23 -2.44 0.01"]}}, "as_the_other_functionals_relaxed_it": {"rev-vdW-DF2": {"lattice_longer_by_percent": 1.3, "distance_from_its_H_to_Al_ang": 3.71}, "vdW-DF2": {"lattice_longer_by_percent": 2.6, "distance_from_its_H_to_Al_ang": 3.72}}, "orbital_levels_from_the_vacuum_eV": {"about": "An empty level within 1.2 eV of the vacuum is left out.", "r²SCAN+rVV10": {"free_adsorbate": {"highest_filled": -10.78}}}, "runs_below": "They are those on the slab with its adsorbate, and any that ran out of memory. The references' had like inputs, and are left out with their warnings. The first steps were stopped after six on purpose, which the DFT code can call a failure.", "run_times": ["relaxations with a learned potential, and not DFT (66 atoms): 18 s on one shared H100.", "search for poses with the learned potential PET-MAD-S 1.6.0 and D3 (66 atoms): 560 s on 16 vCPUs (AMD EPYC).", "r²SCAN+rVV10 first steps from several poses in the DFT code, 2 runs (66 atoms): 304 to 654 s each on 8 vCPUs (Intel Xeon).", "r²SCAN+rVV10 relaxation, 2 runs (66 atoms): 35 to 40 s each on 8 vCPUs (Intel Xeon).", "r²SCAN+rVV10 forces at displaced structures, for vibrations, in the DFT code (66 atoms): 220 s on 8 vCPUs (AMD EPYC).", "r²SCAN+rVV10 single point, 4 runs (66 atoms): 48 to 139 s each on 8 vCPUs (AMD EPYC, Intel Xeon).", "rev-vdW-DF2 relaxation (66 atoms): 78 s on 8 vCPUs (Intel Xeon).", "rev-vdW-DF2 single point (66 atoms): 29 s on 8 vCPUs (AMD EPYC).", "vdW-DF2 relaxation (66 atoms): 119 s on 8 vCPUs (AMD EPYC).", "vdW-DF2 single point (66 atoms): 76 s on 8 vCPUs (Intel Xeon)."]}